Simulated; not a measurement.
{"formula": "Na3TlBi2Se6", "space_group": "C2/m", "property": "orbital make-up of the electronic states", "method": {"name": "r²SCAN+rVV10, with Löwdin's projections of the states", "program": "our DFT code", "known_error": "In our tests on 61 crystals, our DFT code and VASP agreed within 0.05 eV on a centre and 1 point on a share nine times in ten, but another choice of orbitals often changes a share by 10 to 60% of itself, and typically moves a centre by 0.1 eV, or by 0.3 for an early metal's d and 0.7 for a metal's p."}, "notes": ["Our DFT code projects the states on free atoms' orbitals, made orthogonal by Löwdin's method, and our own script averages over energy, so counts and shares are approximate.", "A shell's centre is the mean energy of the middle 80% of its filled states, over all its element's atoms, and its marks are the means around their 10% and 90% points. Its count includes its share of the bonds, so a formally empty shell has one too.", "Energies are from the valence-band top, and states are counted down to −17 eV. A shell may have gaps between its marks, so its centre is a mean and needn't be a level. Weight in a distant band can pull a mark far out, and the centre too.", "The shares of the highest filled and the lowest empty state are means over any states that are degenerate with them. Those within 0.3 eV can differ, since a flatter band nearby can outweigh that state.", "The rest of the states lies in shells that aren't named, such as most elements' outer s, or in no orbital, as between the atoms. Most metals' empty p shells aren't projected on, so their neighbours' counts and shares take in part of that weight.", "These states are calculated without spin–orbit coupling, which would split Bi 6p, Se 4p and Tl 6p.", "The remaining notes are on the crystal's structure and ground state.", "Without spin–orbit coupling, a narrow gap in r²SCAN+rVV10 of a compound of Sb, Te, Hg or Tl can be too wide as well as too narrow."], "structure": {"cell": {"a": 7.163, "b": 12.414, "c": 7.388, "beta": 108.81}, "sites": [["Na", "2a", 0, 0, 0], ["Na", "4g", 0, 0.3315, 0], ["Tl", "2d", 0, 0.5, 0.5], ["Bi", "4h", 0, 0.1666, 0.5], ["Se", "4i", 0.2539, 0, 0.7386], ["Se", "8j", 0.2431, 0.3368, 0.7396]], "relaxed_in": "r²SCAN+rVV10", "starting_structure": "a calculated one from the Alexandria database"}, "values": {"filled_shells": {"Tl 6s": {"electrons_per_atom": 1.2, "centre_eV": -5.92, "lower_mark_eV": -9.8, "upper_mark_eV": -5.2}, "Tl 6p": {"electrons_per_atom": 1.5, "centre_eV": null, "lower_mark_eV": null, "upper_mark_eV": -1.5}, "Bi 6s": {"electrons_per_atom": 2.0, "centre_eV": -9.85, "lower_mark_eV": -13.3, "upper_mark_eV": -2.9}, "Bi 6p": {"electrons_per_atom": 2.2, "centre_eV": null, "lower_mark_eV": null, "upper_mark_eV": -1.9}, "Se 4p": {"electrons_per_atom": 4.8, "centre_eV": -1.81, "lower_mark_eV": -4.1, "upper_mark_eV": -0.5}}, "shares_within_0.3_eV_of_the_valence_band_top_percent": {"Se 4p": 86, "Bi 6s": 11, "the rest": 2}, "shares_within_0.3_eV_of_the_conduction_band_bottom_percent": {"Se 4p": 51, "Tl 6s": 34, "Bi 6p": 5, "Tl 6p": 1, "the rest": 9}, "shares_of_the_highest_filled_state_percent": {"Se 4p": 86, "Bi 6s": 13, "the rest": 1}, "shares_of_the_lowest_empty_state_percent": {"Se 4p": 46, "Tl 6s": 35, "Bi 6p": 6, "the rest": 12}}, "ground_state": {"method": "r²SCAN+rVV10", "program": "our DFT code", "energy_above_hull_meV_per_atom": 11, "magnetic_order": "none"}, "notes_on_the_results": {"notes": ["Part of Tl 6p lies far down, among the s bands, which pull its lower mark down to −12.8 eV, and can pull its centre too, which comes out at −5.45 eV, so neither is given as a value.", "Part of Bi 6p lies far down, among the s bands, which pull its lower mark down to −10.4 eV, and can pull its centre too, which comes out at −3.71 eV, so neither is given as a value."]}, "run_times": {"this_property": ["Our DFT code, r²SCAN+rVV10 single point with density of states (12 atoms, 5×5×5 k-mesh, 800-point k-mesh for the density of states): 36 s on 16 vCPUs (AMD EPYC)."]}}